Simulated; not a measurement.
{"formula": "Y2Pt5Cu2Ga", "space_group": "P4/mbm", "property": "Bader charges", "method": {"name": "r²SCAN, with Bader's analysis of the density", "program": "our DFT code", "known_error": "In our tests on over 100 crystals, our DFT code's and VASP's mean charges of an element differed by 0.01 e in the median, and by about 0.3 e at most, in perchlorates, where our DFT code's match a calculation with all the electrons."}, "notes": ["A Bader charge is not an oxidation state: in a salt it's usually smaller, and in an alloy it also counts how the atoms share the space.", "Our own script averages the atoms' charges, and gives any maximum of the density on a bond between two like atoms of a non-metal or metalloid to those atoms.", "Electrons between the atoms, as in an electride, count as an atom's unless the density has a maximum there.", "The values leave out spin–orbit coupling."], "values": {"mean_charges_e": {"Y": 1.85, "Pt": -0.87, "Cu": 0.04, "Ga": 0.6}, "mean_basin_volumes_Å3": {"Y": 13.6, "Pt": 20.6, "Cu": 11.0, "Ga": 13.4}}, "structure": {"cell": {"a": 9.335, "c": 3.802}, "sites": [["Y", "4g", 0.1747, 0.6747, 0], ["Pt", "2c", 0, 0.5, 0.5], ["Pt", "8j", 0.0669, 0.2036, 0.5], ["Cu", "4g", 0.3765, 0.8765, 0], ["Ga", "2a", 0, 0, 0]], "relaxed_in": "r²SCAN", "starting_structure": "a calculated one from the Alexandria database"}, "ground_state": {"method": "r²SCAN", "program": "our DFT code", "energy_above_hull_meV_per_atom": 32, "magnetic_order": "none"}, "run_times": {"this_property": ["Our DFT code, r²SCAN single point with Bader charges (20 atoms, 256 k-points): 29 s on 16 vCPUs (Intel Xeon)."]}}